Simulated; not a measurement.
{"material": "amorphous SiO₂/largely crystalline HfO₂ with an oxide layer of 50% Pr and 50% Ti, at 3.6×10¹⁴ cations/cm²", "family": "thinner and thicker dipole layers between amorphous silica and largely crystalline hafnia", "design": {"dopant": "Pr", "codopant": "Ti", "share": 50, "cations": 4}, "added_cations_1e14_per_cm2": {"Pr": 1.81, "Ti": 1.81}, "method": "Learned potentials made this structure. NEP89 quenched the two films, and PET-MAD relaxed them, and then, with every mass set to 25 u, melted the middle of the stack at 5000 K, held it at 3200 K for 4.5 ps, cooled it to 1400 K in 9 ps and then to 100 K, and relaxed it. r²SCAN in our DFT code at 500 eV (PAW, Γ point, dipole correction) then relaxed it for up to 12 steps, towards 0.12 eV/Å. Atoms tagged 0 stayed where the potentials put them, and those tagged 2 moved as one body. The undoped stacks' and crystalline oxides' values were calculated beforehand in our DFT code, with the same PAW files. A threshold shift is the vacuum step of a blank, which is the same stack with a layer of HfO₂, less this stack's. The learned potential is poor for open 4f shells, so it melted La in place of Pr, and only the DFT relaxation tells the two apart. There Pr is trivalent, with its 4f electrons held in the core, so their levels are left out of the gap. The blank's layer has as many cations as this one. What HSE06 adds to the blank is taken from a blank with eight. No cell was tested for whether bonds still join the silica to the hafnia.", "check_against_measurements": "At this dose the method failed its check. With La, Al and Y, mean shifts from the blank were 0.165 V off, where predicting no shift gives 0.166, though the three came out in the measured order. From the stack with no layer, which wasn't the check's zero, they were 0.05 V off. The measured values were interpolated or scaled from other doses, and the other elements and quantities are unchecked at this one. No measured shift was compared for Pr. Measured with Ti alone, in other stacks: about +0.25 V for 1 nm of its oxide (Maeng et al., Applied Physics Letters 96, 082905, 2010).", "limits": "There is no silicon channel, gate metal or fixed charge, and the layer was put at the interface by hand. The potentials have no explicit long-range electrostatics. PET-MAD's energies favour large dipoles more than r²SCAN's do, so it probably exaggerates differences between layers. The slab's free faces can set its gap. The melt's height is fixed by an assumed volume for each oxide, which the added thickness mostly repeats.", "note": "This is one small glass. Its step scatters from glass to glass by 0.6 to 1.2 V, depending on the layer, so only the mean of many is a prediction. A state's shares are as our DFT code divides it among the atoms, and another division would give other shares.", "caution": "Some of these results are doubtful; see the notes after them.", "zero_of_the_shifts": "The blank only adds HfO₂ to HfO₂, which should shift nothing, yet its vacuum step lies 0.21 ± 0.05 V from that of the stack with no layer, for an unknown cause. So the zero of these shifts is unsure by about that much, and those from the blank were mostly more negative than the measured ones.", "threshold_shift_of_all_cells_V": {"mean": -0.266, "standard_error": 0.067, "cells": 128, "mean_from_the_stack_with_no_layer": -0.053}, "r2SCAN": {"vacuum_step_hafnia_less_silica_eV": -0.864, "slab_gap_eV": 3.434, "highest_filled_state_shares": {"O": 0.95, "Si": 0.0, "Hf": 0.04, "Ti": 0.0, "Pr": 0.0}, "lowest_empty_state_shares": {"O": 0.2, "Si": 0.01, "Hf": 0.03, "Ti": 0.76, "Pr": 0.0}, "threshold_shift_V": -0.751, "largest_force_left_eV_per_angstrom": 0.099, "dopants": {"Pr": {"effective_coordination_number": 5.5, "oxygen_bond_angstrom": 2.416, "share_of_its_oxygens_on_Si": 0.58, "share_of_its_oxygens_on_Hf": 0.67}, "Ti": {"effective_coordination_number": 4.23, "oxygen_bond_angstrom": 1.861, "share_of_its_oxygens_on_Si": 0.5, "share_of_its_oxygens_on_Hf": 0.62}}, "Si_O_Si_bridges": 43, "oxygens_on_one_Si": 10, "O_O_bonds": 0}, "structure_from_the_learned_potentials": {"cell_angstrom": [10.5, 10.5, 28.0], "elements": "O O Si O O O O Si O O O Si O O O Si O Si Si O O O O O O O Si O Si Si O O O Si O O Si O Si O Si O O O O Si O O Si O Si O O O O Si O O Si O O Si Si O O Si Si O Si Si O O O O Hf O O O O O O O O O Hf Hf O Hf Hf O O Hf O Hf O O O Hf O Hf Hf O O O O O O Hf Hf O O O Hf Hf O O Hf O Hf O O Hf O O O Hf O O O O Hf Hf O Hf O O O Hf O O O O Hf Hf O O Ti O O Ti Pr Pr O O O", "tags": "10001001100001100100101100100110101011111001100111110011100001001111001122121112221222121112211211212121222122111212121122221221111222112111212111111111111", "positions_angstrom": [[6.414, 9.094, 10.072], [10.329, 9.98, 5.614], [3.38, 1.358, 6.317], [6.757, 5.049, 8.511], [1.493, 2.098, 12.959], [6.169, 8.656, 5.814], [4.841, 9.188, 7.996], [3.305, 0.356, 11.471], [5.903, 6.475, 14.562], [3.032, 5.545, 5.389], [8.821, 7.913, 5.69], [7.364, 7.682, 6.358], [7.902, 3.769, 6.542], [7.889, 6.999, 10.256], [3.168, 1.644, 10.456], [0.332, 0.782, 6.433], [10.494, 8.426, 7.723], [4.25, 2.023, 9.268], [10.331, 9.633, 8.812], [9.469, 2.91, 8.538], [8.684, 4.65, 10.277], [4.723, 3.605, 9.138], [6.147, 5.116, 10.935], [5.497, 0.965, 9.409], [10.488, 4.592, 6.834], [1.016, 7.548, 5.424], [9.972, 3.809, 9.843], [3.54, 8.05, 6.052], [9.413, 3.357, 6.978], [7.167, 7.394, 14.931], [0.039, 3.94, 14.12], [0.295, 0.471, 8.036], [10.427, 3.196, 11.276], [10.304, 8.426, 6.092], [6.584, 8.909, 15.186], [1.853, 0.997, 5.997], [1.144, 8.78, 11.511], [9.774, 1.521, 15.028], [4.716, 2.291, 13.352], [3.591, 6.484, 13.128], [0.759, 3.465, 12.665], [9.912, 2.078, 6.11], [6.963, 6.157, 6.054], [4.668, 3.312, 12.025], [0.757, 4.676, 9.305], [3.625, 4.202, 6.155], [1.872, 6.428, 7.555], [0.814, 9.338, 10.045], [7.694, 8.374, 9.442], [3.959, 9.693, 10.522], [4.761, 4.311, 10.729], [2.053, 10.004, 12.146], [3.558, 1.579, 7.924], [3.666, 2.724, 5.466], [3.509, 5.346, 10.732], [5.159, 9.861, 9.445], [4.133, 0.839, 12.768], [4.324, 0.111, 5.85], [2.386, 6.914, 6.071], [5.187, 4.408, 6.523], [7.48, 7.823, 7.957], [9.87, 8.017, 13.897], [4.714, 9.126, 6.395], [2.556, 3.998, 7.379], [10.339, 8.722, 12.494], [7.366, 5.485, 9.951], [2.644, 6.02, 11.929], [0.402, 6.835, 14.239], [6.7, 4.818, 6.9], [1.29, 4.928, 7.791], [4.903, 4.558, 16.953], [8.844, 9.517, 9.441], [6.441, 5.807, 22.546], [1.191, 8.561, 20.786], [6.504, 3.315, 17.4], [1.182, 5.833, 20.594], [9.981, 1.942, 18.211], [3.043, 2.0, 18.374], [8.236, 4.366, 16.956], [4.695, 8.563, 20.774], [4.693, 0.588, 20.589], [6.441, 0.557, 22.542], [6.471, 7.11, 18.68], [2.938, 5.808, 22.54], [9.944, 9.681, 21.083], [8.189, 1.844, 22.179], [4.672, 7.265, 16.872], [8.19, 7.093, 22.176], [1.321, 0.946, 18.429], [2.82, 5.244, 15.439], [2.806, 4.694, 18.664], [4.691, 1.846, 22.173], [4.69, 3.311, 20.784], [4.717, 0.79, 18.479], [1.303, 10.067, 16.924], [9.941, 8.246, 22.611], [3.71, 2.708, 14.588], [8.217, 0.749, 18.497], [6.439, 8.248, 22.598], [4.632, 5.95, 18.467], [4.69, 7.098, 22.168], [6.476, 9.916, 18.948], [6.438, 2.998, 22.607], [7.887, 1.894, 16.715], [1.187, 3.308, 20.783], [9.938, 5.804, 22.546], [8.197, 8.558, 20.786], [10.09, 8.78, 17.189], [9.936, 4.428, 21.076], [9.937, 2.996, 22.604], [4.693, 9.817, 17.104], [9.957, 4.785, 19.012], [8.221, 5.888, 18.386], [2.937, 4.429, 21.076], [10.024, 9.984, 18.897], [2.944, 8.247, 22.597], [2.974, 8.567, 17.27], [9.944, 0.555, 22.555], [9.836, 2.964, 16.446], [1.195, 7.472, 16.998], [2.938, 2.997, 22.603], [2.944, 9.68, 21.072], [8.196, 0.582, 20.598], [4.692, 5.833, 20.591], [9.702, 7.258, 18.439], [1.189, 1.844, 22.175], [2.945, 0.556, 22.54], [1.815, 7.319, 11.403], [3.139, 8.253, 15.179], [4.99, 2.021, 16.802], [3.362, 3.231, 16.537], [6.441, 4.429, 21.078], [8.187, 3.304, 20.783], [1.188, 7.095, 22.175], [6.503, 1.926, 18.865], [0.424, 4.883, 16.601], [8.188, 5.832, 20.594], [1.121, 5.943, 18.438], [6.468, 4.629, 18.967], [2.905, 9.988, 18.939], [1.186, 0.586, 20.594], [2.965, 7.19, 18.754], [6.447, 9.68, 21.073], [6.371, 8.605, 17.333], [8.19, 9.773, 17.086], [1.422, 2.333, 16.446], [4.045, 6.737, 14.886], [9.952, 9.148, 15.061], [7.8, 7.11, 16.445], [1.029, 5.316, 14.946], [7.655, 0.539, 14.827], [1.363, 0.611, 14.596], [1.646, 4.859, 12.529], [6.204, 1.998, 13.882], [8.348, 7.452, 13.801]]}, "structure_after_r2SCAN": {"cell_angstrom": [10.5, 10.5, 28.0], "elements": "O O Si O O O O Si O O O Si O O O Si O Si Si O O O O O O O Si O Si Si O O O Si O O Si O Si O Si O O O O Si O O Si O Si O O O O Si O O Si O O Si Si O O Si Si O Si Si O O O O Hf O O O O O O O O O Hf Hf O Hf Hf O O Hf O Hf O O O Hf O Hf Hf O O O O O O Hf Hf O O O Hf Hf O O Hf O Hf O O Hf O O O Hf O O O O Hf Hf O Hf O O O Hf O O O O Hf Hf O O Ti O O Ti Pr Pr O O O", "tags": "10001001100001100100101100100110101011111001100111110011100001001111001122121112221222121112211211212121222122111212121122221221111222112111212111111111111", "positions_angstrom": [[6.448, 9.111, 10.056], [10.329, 9.98, 5.614], [3.38, 1.358, 6.317], [6.757, 5.049, 8.511], [1.728, 2.168, 12.667], [6.169, 8.656, 5.814], [4.841, 9.188, 7.996], [3.341, 0.36, 11.427], [6.038, 6.559, 14.173], [3.032, 5.545, 5.389], [8.821, 7.913, 5.69], [7.364, 7.682, 6.358], [7.902, 3.769, 6.542], [7.902, 6.992, 10.25], [3.204, 1.63, 10.413], [0.332, 0.782, 6.433], [10.494, 8.426, 7.723], [4.285, 2.023, 9.247], [10.331, 9.633, 8.812], [9.469, 2.91, 8.538], [8.667, 4.637, 10.273], [4.723, 3.605, 9.138], [6.131, 5.157, 10.925], [5.54, 0.972, 9.366], [10.488, 4.592, 6.834], [1.016, 7.548, 5.424], [9.958, 3.821, 9.823], [3.54, 8.05, 6.052], [9.413, 3.357, 6.978], [7.328, 7.417, 14.579], [0.212, 3.922, 13.99], [0.295, 0.471, 8.036], [10.422, 3.196, 11.233], [10.304, 8.426, 6.092], [6.851, 8.972, 14.795], [1.853, 0.997, 5.997], [1.224, 8.797, 11.358], [10.14, 1.476, 14.747], [4.819, 2.283, 13.265], [3.676, 6.612, 12.838], [0.88, 3.472, 12.521], [9.912, 2.078, 6.11], [6.963, 6.157, 6.054], [4.703, 3.304, 11.952], [0.739, 4.701, 9.296], [3.625, 4.202, 6.155], [1.872, 6.428, 7.555], [0.95, 9.433, 9.927], [7.717, 8.363, 9.444], [4.006, 9.692, 10.504], [4.776, 4.317, 10.682], [2.105, 9.98, 12.1], [3.558, 1.579, 7.924], [3.666, 2.724, 5.466], [3.51, 5.323, 10.56], [5.194, 9.87, 9.426], [4.163, 0.824, 12.737], [4.324, 0.111, 5.85], [2.386, 6.914, 6.071], [5.187, 4.408, 6.523], [7.48, 7.823, 7.957], [9.991, 8.004, 13.614], [4.714, 9.126, 6.395], [2.556, 3.998, 7.379], [10.345, 8.701, 12.192], [7.361, 5.488, 9.953], [2.688, 6.069, 11.725], [0.605, 6.901, 13.956], [6.7, 4.818, 6.9], [1.29, 4.928, 7.791], [5.192, 4.696, 16.587], [8.878, 9.495, 9.484], [6.715, 5.926, 22.164], [1.465, 8.68, 20.404], [6.771, 3.42, 17.008], [1.457, 5.953, 20.212], [10.197, 2.055, 17.875], [3.295, 2.109, 18.148], [8.518, 4.45, 16.579], [4.969, 8.682, 20.392], [4.968, 0.707, 20.207], [6.716, 0.676, 22.16], [6.71, 7.245, 18.33], [3.213, 5.928, 22.158], [10.218, 9.8, 20.701], [8.464, 1.963, 21.797], [4.916, 7.403, 16.496], [8.464, 7.212, 21.794], [1.545, 1.08, 18.08], [3.067, 5.426, 15.163], [3.058, 4.771, 18.186], [4.965, 1.965, 21.79], [4.964, 3.431, 20.401], [4.993, 0.895, 18.128], [1.568, 10.178, 16.579], [10.215, 8.365, 22.229], [3.772, 2.692, 14.459], [8.475, 0.87, 18.12], [6.713, 8.368, 22.216], [4.939, 6.09, 18.078], [4.965, 7.217, 21.785], [6.732, 10.036, 18.573], [6.713, 3.118, 22.225], [8.134, 1.982, 16.3], [1.461, 3.428, 20.401], [10.212, 5.923, 22.164], [8.471, 8.677, 20.404], [10.359, 8.909, 16.829], [10.21, 4.547, 20.694], [10.212, 3.116, 22.222], [4.962, 9.944, 16.73], [10.216, 4.915, 18.638], [8.475, 5.976, 17.998], [3.212, 4.548, 20.694], [10.292, 10.101, 18.527], [3.218, 8.367, 22.215], [3.231, 8.69, 16.952], [10.218, 0.675, 22.173], [10.099, 3.034, 16.046], [1.46, 7.602, 16.659], [3.213, 3.117, 22.221], [3.218, 9.8, 20.69], [8.471, 0.702, 20.216], [4.966, 5.952, 20.208], [9.93, 7.368, 18.019], [1.463, 1.964, 21.793], [3.22, 0.676, 22.158], [1.848, 7.33, 11.162], [3.354, 8.464, 14.846], [5.188, 2.176, 16.544], [3.559, 3.402, 16.447], [6.715, 4.549, 20.695], [8.462, 3.424, 20.401], [1.462, 7.214, 21.793], [6.8, 2.052, 18.493], [0.709, 4.968, 16.281], [8.462, 5.952, 20.212], [1.362, 6.064, 18.052], [6.748, 4.743, 18.576], [3.178, 10.093, 18.568], [1.461, 0.705, 20.212], [3.244, 7.272, 18.399], [6.722, 9.8, 20.69], [6.626, 8.721, 16.961], [8.435, 9.871, 16.72], [1.664, 2.423, 16.249], [4.226, 6.914, 14.56], [10.054, 9.15, 14.747], [7.927, 7.124, 16.092], [1.306, 5.402, 14.633], [8.0, 0.557, 14.48], [1.88, 0.764, 14.402], [1.719, 4.92, 12.409], [6.327, 1.98, 13.704], [8.523, 7.34, 13.475]]}, "notes_on_the_results": {"known_limit": "Where our DFT code holds a lanthanide's 4f shell in the core, it uses pslibrary's PAW files with an added f projector. That projector was set by agreement with VASP, so a repeat in VASP isn't wholly independent. "}, "run_times": ["melt and quench of 2 cells with the learned potential PET-MAD, 64 runs (155 atoms): 2,982 to 7,378 s each on 4 vCPUs (AMD EPYC, Intel Xeon).", "r²SCAN relaxation in our DFT code, 128 runs (155 atoms): 131 to 1,157 s each on 16 vCPUs (AMD EPYC, Intel Xeon).", "HSE06 single point in our DFT code, 4 runs (155 atoms): 582 to 663 s each on 16 vCPUs (AMD EPYC)."]}